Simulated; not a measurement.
{"fragment": "CH3CH(CH2)NC(CH2)NCH(CH3)CH3", "formula": "C8H15N2", "face": "NiSi(010)", "about": "Part of a network of reactions for the thermal atomic layer deposition of NiSi on itself. The slab was cut from the crystal at rev-vdW-DF2's lattice (a = 5.156, b = 3.364, c = 5.600 Å), and is 6.7 Å thick, with its lowest 40% of atoms held and Ni and Si outermost. In rev-vdW-DF2 its surface energy is 16% above that of the lowest face that was tried, (111), at chemical potentials midway between those of the film's equilibria with its two neighbouring solids. In rev-vdW-DF2's tests of this slab with Cl, CO and an adatom, a finer k-mesh than the energies' moved an energy of adsorption by up to 0.01 eV (0.9%), a wider cell (where the site was the same) by 0.05 eV (3.9%), and more held layers by 0.03 eV (2.3%), where the percentages are of those energies' mean size. Large adsorbates in the wide cell also shift the top atoms sideways, by up to 0.5 Å, which those tests don't cover. ", "method": "Plane-wave PAW DFT. rev-vdW-DF2 made the structures and vibrations, from starts that learned potentials proposed, and r²SCAN+rVV10, optB88-vdW and RPBE are single points on those structures. optB88-vdW is close kin to rev-vdW-DF2, so their agreement shows little, and RPBE has no dispersion, so it binds large fragments too weakly. A star marks what is adsorbed. Each fragment is alone in its cell on a clean face, where a film that grows is crowded and rough. Energies are electronic, with no zero-point energy unless they say so. The slab is Ni60Si60, with its lowest 48 atoms held, in a cell of 1.73 nm² by 25 Å, with a dipole correction. Its k-mesh is 2×2 shifted for structures and 3×3 shifted for energies, which are extrapolated from a Gaussian smearing of 0.2 eV. Each energy had a search for lower electronic states. rev-vdW-DF2's also tested for a magnet, and the other methods have spin only where it found one. Free molecules and solids were relaxed in rev-vdW-DF2 too, in cells and meshes of their own, and each method has one cutoff for them and the slab. Atoms count as bonded within 1.22 times the sum of their covalent radii plus 0.1 Å, and hollows of different stacking aren't told apart. Wavenumbers are with the slab held still, so by the reduced mass the stretch of a bond to one of its atoms is too low, by up to about half where that atom is much the lighter.", "search": "The learned potential PET-MAD relaxed 112 starts, which were made by docking it at random sites. It then tried 96 changes to the lowest. Another learned potential relaxed 144 more starts. DFT relaxed 4 of the proposed structures.", "known_errors": ["Against 9 binding energies of H, O and small molecules on Ru, Rh and Ir, derived from measurements, the mean absolute error was 0.33 eV (29% of the mean size) in rev-vdW-DF2, 0.49 (43%) in r²SCAN+rVV10, 0.33 (29%) in optB88-vdW and 0.29 (25%) in RPBE. In rev-vdW-DF2, all of them were too strong. RPBE's error is mostly that of NH₃ and two alkanes, which it binds too weakly or not at all. In rev-vdW-DF2, 7 differences between them of over 0.2 eV (0.61 on average) were 25% off, and 100% had the right sign. So rev-vdW-DF2 missed our pass mark (0.2 eV and 25%, with differences under 50% off and 85% right in sign). Trends between faces are barely tested. No measured case had a halogen, a precursor or a large ligand, or was on Mo or a compound.", "A random 75 early fragments were searched again, about three times as hard and from another seed. In rev-vdW-DF2 that found a state over 0.1 eV lower (3% of a mean formation energy) in 6 of them, by at most 0.8 eV. The larger ones among them had had about 50 to 65 starts on PET-MAD, where later ones have 112."], "first_starts_that_became_something_else_on_PET-MAD": {"cyclo[CH(CH3)CH2N(C(CH2)(NCH(CH3)2))]*": 6, "cyclo[C(CH2)N(CH(CH3)2)CH2CH(CH3)N]*": 3, "CH3CH(CH3)NC(CH2)N* + CH3CHCH2*": 2, "CH3CH(CH3)NC(CH2)NC(CH2)CH3* + H*": 2, "others": 5}, "formation_energy_eV": {"reaction": "8 CH4(g) + 2 NH3(g) → CH3CH(CH2)NC(CH2)NCH(CH3)CH3* + 11.5 H2(g)", "rev-vdW-DF2": 4.63, "r²SCAN+rVV10": 5.23, "optB88-vdW": 4.56, "signs": "agree"}, "in_rev-vdW-DF2": {"bonded": "C to 1 Ni; N to 1 Si (×2); C to 1 Si", "bonds_to_the_slab_Å": {"C1–Ni(s)": [2.2], "N5–Si(s)": [1.83], "C8–Si(s)": [1.91], "N15–Si(s)": [1.78]}, "own_bonds_Å": {"C1–C4": 1.41, "C4–N5": 1.37, "N5–C6": 1.49, "C6–C8": 1.54, "C6–C11": 1.53, "C4–N15": 1.41, "N15–C16": 1.49, "C16–C18": 1.52, "C16–C22": 1.53}, "bader_charge_e": -1.97, "bader_charges_e": {"C1": -0.15, "C4": 0.79, "N5": -1.38, "C6": 0.32, "C8": -0.65, "C11": 0.03, "N15": -1.4, "C16": 0.34, "C18": 0.02, "C22": 0.02}, "work_function_eV": {"clean": 5.02, "with_it": 4.25}, "d_band_centre_of_the_bonded_atoms_when_clean_eV": -1.77, "largest_move_of_a_slab_atom_Å": 0.49, "poses_and_their_eV_above_it_on_the_structures_mesh": [["C to 1 Ni; N to 1 Si (×2); C to 1 Si", 0.0], ["C to 1 Ni; N to 1 Si (×2); C to 1 Si", 0.16], ["C to 1 Si (×2); N to 1 Si; N to 1 Ni", 0.36]], "structure_Å": "C1 0.00 0.00 2.09; H2 0.73 0.65 2.58; H3 0.03 -1.04 2.42; C4 -1.28 0.50 1.80; N5 -1.62 1.81 1.63; C6 -0.81 2.93 2.21; H7 -1.28 3.83 1.78; C8 0.68 2.98 1.83; H9 1.00 4.03 1.85; H10 1.31 2.45 2.57; C11 -1.02 2.98 3.72; H12 -0.46 3.83 4.14; H13 -0.66 2.06 4.21; H14 -2.08 3.11 3.97; N15 -2.33 -0.41 1.50; C16 -3.45 -0.57 2.46; H17 -4.19 -1.19 1.91; C18 -4.16 0.71 2.88; H19 -4.52 1.29 2.01; H20 -3.52 1.37 3.48; H21 -5.05 0.45 3.48; C22 -2.98 -1.38 3.68; H23 -2.23 -0.81 4.25; H24 -3.83 -1.60 4.34; H25 -2.53 -2.33 3.36; Ni(s) 0.97 -0.04 0.12; Si(s) -2.57 2.16 0.10; Si(s) 1.08 2.26 0.10; Si(s) -2.28 -1.47 0.07"}, "doubts": ["Some of these results are doubtful; see the notes after them."], "notes_on_the_results": {"doubts": ["It moves distant atoms of the slab by up to 0.48 Å, so its energy may include a change of the face itself."]}, "run_times": ["a search for a fragment's poses with the learned potential PET-MAD (145 atoms): 1,462 s on 16 vCPUs (AMD EPYC).", "relaxations with a learned potential, and not DFT (145 atoms): 42 s on one shared H100.", "rev-vdW-DF2 relaxation of a slab, 5 runs (120 to 145 atoms): 128 to 799 s each on 16 vCPUs (AMD EPYC, Intel Xeon).", "rev-vdW-DF2 single point on a slab, with a search for lower electronic states, 2 runs (120 atoms): 95 to 746 s each on 16 vCPUs (Intel Xeon).", "r²SCAN+rVV10 single point on a slab, with a search for lower electronic states, 2 runs (120 to 145 atoms): 472 to 533 s each on 16 vCPUs (AMD EPYC, Intel Xeon).", "optB88-vdW single point on a slab, with a search for lower electronic states, 2 runs (120 to 145 atoms): 124 to 204 s each on 16 vCPUs (AMD EPYC, Intel Xeon).", "RPBE single point on a slab, with a search for lower electronic states, 2 runs (120 to 145 atoms): 82 to 119 s each on 16 vCPUs (AMD EPYC, Intel Xeon).", "a run of the DFT code that needed more memory (145 atoms): 397 s on 16 vCPUs (AMD EPYC).", "rev-vdW-DF2 single point on a slab, with a search for lower electronic states (145 atoms): 211 s on 32 vCPUs (AMD EPYC).", "rev-vdW-DF2 force constants of an adsorbate by finite differences in the DFT code, 5 runs (145 atoms): 1,035 to 2,228 s each on 16 vCPUs (AMD EPYC, Intel Xeon)."]}